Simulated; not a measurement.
{"formula": "NbP", "space_group": "I4_1md", "property": "dilute substitutional solute", "of": {"solute": "Au"}, "method": {"name": "r²SCAN supercell, relaxed in a fixed cell and corrected for its strain", "program": "dft", "known_error": "In pure non-magnetic metals, plain r²SCAN missed 22 measured heats of solution by 0.13 eV on average and up to 0.5, 32 changes of volume by 0.6 Å³ and up to 3.8, with transition metals' the worst, and 18 bindings with a vacancy by 0.07 eV and up to 0.2, and all three heats at saturation were 0.3 to 0.7 eV too high; no compound was checked."}, "notes": ["One atom of Au took the place of one of Nb or P in a supercell of 48 atoms that repeats every 9.4 Å, and the atoms were relaxed in the fixed cell. Each of two unlike sites was calculated.", "No site between the atoms was calculated. Each relaxation kept its starting symmetry, so a lower form with less would have been missed. Zero-point motion and the entropy of vibrations are left out."], "caution": "Some of these results are doubtful; see the notes after them.", "values": {"replaces": "Nb", "heat_of_solution_from_its_element_eV": 2.36, "chemical_potential_of_the_replaced_atom_for_that_heat_from_its_element_eV": -2.11, "heat_of_solution_at_saturation_eV": 2.58, "change_of_volume_Å3_per_solute_atom": 3.7}, "structure": {"cell": {"a": 3.34, "c": 11.449}, "sites": [["Nb", "4a", 0, 0, 0], ["P", "4a", 0, 0, 0.4171]], "relaxed_in": "r²SCAN", "starting_structure": "a calculated one from the Materials Project"}, "ground_state": {"method": "r²SCAN", "program": "dft", "energy_above_hull_meV_per_atom": 0, "magnetic_order": "none"}, "notes_on_the_results": {"notes": ["Its heat of solution on Nb is 2.36 eV, counted from fcc Au (space group Fm-3m). That is for the growth of the host that favours the solute most, with a chemical potential, counted from the element at 0 K, of −2.11 eV for Nb, in equilibrium with solid NbP₂ from the Materials Project. It would be 2.63 eV on P, in the growth that favours each. At saturation the heat on Nb is 2.58 eV, with chemical potentials, counted from the elements at 0 K, of 0.00 eV for Au and −1.90 eV for Nb, in equilibrium with solid AuP from Alexandria. The higher that is, the less dissolves.", "Relaxing moves the nearest atoms: 6 P by 0.10 Å outwards on average. By the cell's stress and the host's bulk modulus, each atom of Au would swell the crystal by 3.7 Å³, or 23% of a mean atom's volume. No moment was put on the solute.", "Only the neutral solute was calculated. The host's bands only touch or overlap slightly, so the real crystal may have a gap, and a charged solute may then cost less.", "The remaining notes are on the crystal's structure and ground state.", "The ground state's bands, in r²SCAN, touch or overlap only slightly, and that functional can close a real gap."]}, "run_times": {"this_property": ["Choice of a supercell: 3 s on 16 vCPUs (AMD EPYC).", "r²SCAN single point, 7 runs: from 11 s (4 atoms, 2,304 k-points) to 2.7 min (48 atoms, 192 k-points) on 16 vCPUs, summing to 6.7 min.", "r²SCAN relaxation in a fixed cell, 4 runs (48 atoms, 3×3×3 k-mesh): from 24 s (4 steps) to 37 s (5 steps) on 16 vCPUs (AMD EPYC), summing to 2.0 min.", "Together these used 2.3 vCPU-hours.", "Its runs, timed or not, include those on the perfect crystal, but not any shared ones behind its elements' energies and its competing phases."]}}